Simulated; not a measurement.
{"reaction": "AgBr → Ag + Br", "what": "Loss of Br from silver monobromide as a radical, in the gas", "about": "Each species is calculated as one uncharged molecule in vacuum, in its lowest form found, whatever its form in a real solid, liquid or vapour. Molecules are chosen to fill series, and some have never been made.", "series": ["Loss of Br from MBr as a radical, in the gas", "Loss of X from AgX as a radical, in the gas"], "method": {"program": "The DFT code, in Gaussian basis sets, with all electrons and scalar relativity (X2C).", "structures": "Shapes, conformers and spins were searched with the learned potential OrbMol-v2. The lowest few of each spin were then relaxed in PBE0-D3(BJ), which also gave the harmonic vibrations. That used x2c-TZVPPall on C and H, and the energies' basis on other atoms.", "energies": "Single points on those structures, each with a search for lower electronic states, in x2c-TZVPPall (quadruple zeta from K on) with added diffuse functions, and with no counterpoise correction. Open shells are unrestricted, and so is a singlet where that lowers it. Each species has the spin that is lowest in ωB97M-V, which is the main method. ωB97M(2) is a double hybrid. Its second-order term can fail badly for a partly filled d shell, above all in the first row.", "CCSD(T)": "On restricted Hartree–Fock orbitals, in x2c-TZVPPall, plus MP2's change on going to x2c-QZVPPall with added diffuse functions. Hf to Hg instead have cc-pwCVTZ-PP and cc-pwCVQZ-PP, with core potentials. The valence is correlated, with any shells just under it, and the rest is frozen. It isn't extrapolated to a complete basis.", "thermal_terms": "An ideal gas at 1 bar, of rigid rotors with PBE0-D3(BJ)'s unscaled harmonic vibrations. The entropy of modes under about 100 cm⁻¹ is damped by Grimme's formula. Only one conformer counts, so entropies and free energies of floppy molecules are rough. All the methods share these terms, and the spin–orbit shift.", "charges_and_bond_orders": "Intrinsic charges and spin populations come from the DFT code's own form of intrinsic atomic orbitals, and bond orders are Wiberg–Mayer indices in similar orbitals.", "spin_orbit_coupling": "Its shift is that of self-consistent two-component PBE0, in a triple-zeta basis with spin–orbit core potentials on heavy atoms. A light degenerate radical has its first-order lowering instead, and a free F, Cl or Br atom has its hydride's shift plus that lowering (an atom's from the DFT code's built-in PBE atom)."}, "check_against_measurements": "On 30 measured transition metals' bond enthalpies (nearly all to F, Cl or methyl, and none of them to Zr or Hf), ωB97M-V is off by a mean of 18 kJ/mol (4.8%), and passes the marks that were set beforehand. Its changes between like molecules are 23% off, and 47 of the 49 clear ones have the right sign. The other methods' mean errors are PBE0-D3(BJ) 3.7%, r²SCAN-D4 6.2%, ωB97M(2) 5.3%, CCSD(T) 3.8% on 25. CCSD(T)'s leaves out 1 case with a free Cu atom or opposed spins, withheld by a rule made after this check showed that such values can be far off.", "check_of_the_search": "Of 139 random reactions that were searched again, with 2.5 times the effort and other random starts, 0 of 263 species and 2 of 32 saddles came out over 4 kJ/mol lower. The largest fall in a barrier was 41 kJ/mol (13%). The reaction enthalpies moved by a mean of 0.1 kJ/mol (0.04%). That leaves out 1 whose repeat hadn't ended.", "products_less_reactants": {"enthalpy_at_298_K_kJ_per_mol": {"ωB97M-V": 279.6, "PBE0-D3(BJ)": 269.3, "r²SCAN-D4": 276.6, "ωB97M(2)": 276.2, "CCSD(T)": 270.0}, "agreement": "The 5 values agree on its sign. They span 10 kJ/mol, or 4% of ωB97M-V's.", "its_parts_kJ_per_mol": {"ωB97M-V electronic energy": 293.6, "spin–orbit shift": -15.0, "PBE0-D3(BJ) zero-point energy": -1.4, "heating to 298 K": 2.4}, "PBE0-D3(BJ)_entropy_at_298_K_J_per_mol_K": 91, "ωB97M-V_Gibbs_energy_at_1_bar_kJ_per_mol": {"298 K": 253, "500 K": 234, "700 K": 215}, "D3(BJ)_dispersion's_part_of_PBE0's_value_kJ_per_mol": 3.4}, "the_broken_bond_in_PBE0-D3(BJ)": {"ligand": "Br", "distances_Å": {"Ag–Br": 2.406}, "bond_order": 0.73, "relaxed_force_constant_N_per_m": 158, "ligand's_intrinsic_charge_e": -0.57, "ligand's_Bader_charge_e": -0.49, "electronic_energy_to_part_the_unrelaxed_fragments_kJ_per_mol": 282, "their_relaxation_afterwards_kJ_per_mol": {"the rest": 0, "the ligand": 0}}, "ceilings_on_the_rate": {"method": "A rough ceiling, as no path was searched: the equilibrium constant, times the rate at which the two products would rejoin if every collision of hard spheres 5 Å across did so, and at most kT/h. A barrier to rejoining, a change of spin or the need to line up makes the real rate lower, perhaps by powers of ten. It's the forward rate alone, in the high-pressure limit, so a small molecule at a reactor's pressure can be far slower, and a surface far faster. The rates aren't checked against measurements, and an error of 10 kJ/mol changes one 8-fold at 300 °C. The methods share their entropies, whose error can be tenfold too, and isn't in the spread.", "200 °C": {"log10_of_the_rate_per_s": {"ωB97M-V": -16.3, "PBE0-D3(BJ)": -15.2, "r²SCAN-D4": -16.0, "ωB97M(2)": -16.0, "CCSD(T)": -15.3}, "spread_across_methods_in_powers_of_ten": 1.1, "in_ωB97M-V": {"set_by": "the products' parting", "ΔH_kJ_per_mol": 280, "log10_of_the_prefactor_of_exp(−ΔH/RT)_per_s": 14.6}}, "300 °C": {"log10_of_the_rate_per_s": {"ωB97M-V": -11.0, "PBE0-D3(BJ)": -10.0, "r²SCAN-D4": -10.7, "ωB97M(2)": -10.7, "CCSD(T)": -10.1}, "spread_across_methods_in_powers_of_ten": 0.9, "in_ωB97M-V": {"set_by": "the products' parting", "ΔH_kJ_per_mol": 281, "log10_of_the_prefactor_of_exp(−ΔH/RT)_per_s": 14.6}}, "400 °C": {"log10_of_the_rate_per_s": {"ωB97M-V": -7.2, "PBE0-D3(BJ)": -6.4, "r²SCAN-D4": -7.0, "ωB97M(2)": -7.0, "CCSD(T)": -6.5}, "spread_across_methods_in_powers_of_ten": 0.8, "in_ωB97M-V": {"set_by": "the products' parting", "ΔH_kJ_per_mol": 281, "log10_of_the_prefactor_of_exp(−ΔH/RT)_per_s": 14.6}}}, "species": [{"species": "AgBr", "name": "silver monobromide", "formula": "AgBr", "spin": "singlet", "spins_tried": ["singlet", "triplet"], "starts_relaxed": {"by the learned potential": 14, "by DFT, until clearly higher": 2}, "in_PBE0-D3(BJ)": {"bonds_to_the_centre": [{"ligand": "Br", "count": 1, "distances_Å": {"Ag–Br": 2.406}, "bond_order": 0.73, "relaxed_force_constant_N_per_m": 158, "ligand's_intrinsic_charge_e": -0.57}], "centre's_charge_e": {"intrinsic": 0.57, "Bader": 0.49}, "dipole_moment_D": 5.42, "highest_filled_level_eV": -7.22, "orbital_gap_eV": 4.1, "zero_point_energy_kJ_per_mol": 1.4, "entropy_at_298_K_J_per_mol_K": 257, "strongest_harmonic_infrared_bands_[cm⁻¹,km/mol]": [[242, 9]], "atoms_Å": "Ag 0.000 0.000 0.000; Br 0.067 0.893 2.233"}}, {"species": "Ag", "name": "silver atom", "formula": "Ag", "spin": "doublet", "⟨S²⟩_in_ωB97M-V": 0.75, "in_PBE0-D3(BJ)": {"centre's_intrinsic_spin_population": 1.0, "dipole_moment_D": 0.0, "highest_filled_level_eV": -5.29, "orbital_gap_eV": 2.48, "zero_point_energy_kJ_per_mol": 0.0, "entropy_at_298_K_J_per_mol_K": 173, "atoms_Å": "Ag 0.000 0.000 0.000"}}, {"species": "Br", "name": "bromine atom", "formula": "Br", "smiles": "[Br]", "spin": "doublet", "⟨S²⟩_in_ωB97M-V": 0.752}], "run_times": ["search over shapes, conformers and spins, with the learned potential OrbMol-v2 (2 atoms): 15 s on 4 vCPUs (AMD EPYC).", "PBE0-D3(BJ) relaxations and vibrations, in the DFT code, 3 runs (1 to 2 atoms): 7 to 102 s each on 4 vCPUs (AMD EPYC, Intel Xeon).", "single points in four functionals, with PBE0's charges and bond orders, in the DFT code, 3 runs (1 to 2 atoms): 12 to 100 s each on 4 vCPUs (AMD EPYC, Intel Xeon).", "PBE0 single points without and with spin–orbit coupling, in the DFT code, 3 runs (1 to 2 atoms): 3 to 7 s each on 4 vCPUs (AMD EPYC).", "CCSD(T) in a triple-zeta basis, and MP2 in a quadruple-zeta one, in the DFT code, 3 runs (1 to 2 atoms): 4 to 9 s each on 4 vCPUs (AMD EPYC).", "PBE0-D3(BJ) single points of the two unrelaxed fragments, in the DFT code (1 atoms): 4 s on 4 vCPUs (AMD EPYC)."]}